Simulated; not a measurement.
{"formula": "In2Sn2S3", "space_group": "C2/c", "property": "band gap", "method": {"name": "HSE06, without phonons or spin–orbit coupling, but for the values that name the coupling", "program": "dft", "known_error": "In our tests HSE06 closed several narrow gaps, of up to 0.3 eV, and an optical one of 0.75 eV. A zero can also be false where the real crystal has a lower symmetry."}, "notes": ["The calculation keeps the crystal's symmetry, so it could miss a gap that needs orbitals or charges to order, or atoms to pair."], "caution": "The crystal's structure or ground state is in some doubt; see the notes after the results.", "structure": {"cell": {"a": 12.351, "b": 8.176, "c": 7.119, "beta": 103.54}, "sites": [["In", "8f", 0.1056, 0.1302, 0.0661], ["Sn", "8f", 0.1298, 0.3629, 0.4774], ["S", "4e", 0, 0.5757, 0.25], ["S", "8f", 0.2611, 0.4162, 0.1793]], "relaxed_in": "r²SCAN+rVV10", "starting_structure": "a calculated one from the Open Quantum Materials Database"}, "values": {"band_gap_eV": 0.0, "band_gap_with_spin_orbit_eV": 0.0}, "ground_state": {"method": "r²SCAN+rVV10", "program": "dft", "energy_above_hull_meV_per_atom": 131, "band_gap_eV": 0.0, "band_gap_with_spin_orbit_eV": 0.0, "magnetic_order": "none"}, "notes_on_the_results": {"notes": ["The bands touch, cross or nearly do, so any gap is under 0.05 eV.", "The band edges aren't followed once the gap has closed, so how far the bands overlap or have crossed is unknown.", "When HSE06 is made self-consistent with spin–orbit coupling, any gap is still under 0.05 eV.", "The remaining notes are on the crystal's structure and ground state.", "The crystal's relaxation moved far from the starting structure.", "The ground state's bands, in r²SCAN+rVV10, touch or overlap only slightly, and that functional can close a real gap."]}, "run_times": {"this_property": ["HSE06 single point with band energies (14 atoms, 48 k-points, bands at 5 k-points): 32 s on 16 vCPUs (AMD EPYC).", "HSE06+SOC single point with band energies (14 atoms, 48 k-points, bands at 2 k-points): 3.1 min on 32 vCPUs (AMD EPYC).", "Together these used 1.8 vCPU-hours."]}}